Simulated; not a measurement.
{"formula": "Ga2Te5", "space_group": "I4/m", "property": "point defect", "of": {"defect": "Se on Te's site", "site": ["Te", "8h", 0.1855, 0.3303, 0]}, "method": {"name": "r²SCAN+rVV10 supercell at one k-point, searched from several starting structures in PBEsol, corrected for its size, and set against HSE06's band edges", "program": "VASP 6.6.1, with our DFT code for the band edges and the permittivity, and pydefect 0.10.1 for the correction", "known_error": "This sort of defect wasn't checked systematically, but donors' levels deeper than 0.1 eV were 0.4 eV from measured ones on average, and anion vacancies' 0.6 eV; formation energies were 0.5 eV off for Schottky and Frenkel pairs, nearly all in halides, and a like calculation of neutral oxygen vacancies was 0.8 eV off."}, "notes": ["Charges from +2 to −2 were calculated, in a supercell of 56 atoms whose images lie 13.2 Å apart. There, at one mean-value k-point, away from Γ, VASP relaxed 14 defect structures with PBEsol, and then, with r²SCAN+rVV10, the best at each charge that the defect held. A relaxation stops, often at its first step in the second functional, once it is predicted to gain under 4 meV more in the first or 8 meV in the second, and that gain is counted. One that runs out of steps may have up to 50 meV left. The size correction (after Kumagai and Oba) uses a static permittivity of 13 to 27 by axis. Of two sites it is on the one that is lowest at a charge of 0, by 0.47 eV in PBEsol. Its other charges were started only there, and on another site its levels may differ.", "An electron that might trap itself beside it wasn't sought. Only the nearest neighbours are listed, so longer bonds may be left out.", "The remaining notes are on the crystal's structure and ground state.", "Without spin–orbit coupling, a narrow gap in r²SCAN+rVV10 of a compound of Sb, Te, Hg or Tl can be too wide as well as too narrow."], "caution": "The crystal's structure or ground state is in some doubt; see the notes after the results.", "structure": {"cell": {"a": 8.004, "c": 6.862}, "sites": [["Ga", "4d", 0, 0.5, 0.25], ["Te", "2a", 0, 0, 0], ["Te", "8h", 0.1855, 0.3303, 0]], "relaxed_in": "r²SCAN+rVV10", "starting_structure": "a calculated one from the Materials Project"}, "values": {"host_band_gap_eV": 1.51, "stable_charges": [0], "transition_levels": [], "formation_energy_with_fermi_level_at_valence_band_top_eV": {"0": 0.16}, "formation_energy_with_fermi_level_in_mid_gap_eV": 0.16, "growth_for_these_energies": {"favours_the_defect": "most", "chemical_potentials_from_elements_at_0_K_eV": {"Se": -0.49, "Te": 0.0}, "in_equilibrium_with": ["elemental Te", "solid Ga₂TeSe₂ from the Materials Project"]}}, "ground_state": {"method": "r²SCAN+rVV10", "program": "our DFT code", "energy_above_hull_meV_per_atom": 0, "magnetic_order": "none"}, "notes_on_the_results": {"notes": ["Aligned by the mean electrostatic potential, HSE06's valence-band top lies 0.17 eV below r²SCAN+rVV10's, and its conduction-band bottom 0.18 eV above r²SCAN+rVV10's, whose gap is 1.17 eV with the supercell's settings. These values leave out spin–orbit coupling, which narrows the ground state's gap by 0.05 eV. Unless it is said below, a deep level stays put while those edges move, so its depth changes by that edge's shift.", "The defect is neutral at every Fermi level, with no level in the gap.", "At a charge of 0, it has 2 Ga at 2.45 Å and 1 Te at 2.91 Å, where Te had 2 Ga at 2.64 Å and 1 Te at 3.03 Å.", "The remaining notes are on the crystal's structure and ground state.", "Only estimates put some other structures of this formula higher, so one may still be lower. They rest on stored DFT results in our DFT code's r²SCAN, shifted by a fit to the scale of our DFT code's r²SCAN+rVV10. Only the shift depends on structures that a learned potential relaxed."]}, "run_times": {"this_property": ["Our DFT code, r²SCAN single point, 2 runs (7 atoms): 4 s (45 k-points) and 6 s (192 k-points) on 4 vCPUs (AMD EPYC).", "Our DFT code, r²SCAN single point with band energies, 3 runs (7 atoms): from 6 s (45 k-points, bands at 30 k-points) to 7 s (108 k-points, bands at 4 k-points) on 4 vCPUs (AMD EPYC), summing to 20 s.", "Our DFT code, HSE06 single point with band energies (7 atoms, 4×4×4 k-mesh, bands at 3 k-points): 37 s on 16 vCPUs (AMD EPYC).", "Our DFT code, r²SCAN DFPT Γ-point phonons, permittivity and Born charges with their ground state (7 atoms, 96 k-points, 7×7×7 k-mesh for the density and further k-points of its own for the field's response): 48 s on 16 vCPUs (AMD EPYC).", "pydefect, finite-size charge corrections, 12 runs: 2 to 3 s each on 4 vCPUs (AMD EPYC), summing to 26 s.", "Its runs, timed or not, include those on the perfect crystal, and any on an element, but not those behind its hull of competing phases."]}}